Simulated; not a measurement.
{"material": "amorphous Zn₇₆Sn₁₈Ga₆ oxide", "family": "amorphous oxide semiconductors", "design": {"base": "Zn", "second": "Ga", "second_percent": 6, "third": "Sn", "third_percent": 18, "fourth": null, "fourth_percent": 0}, "nominal_atomic_percent": {"Ga": 2.71, "O": 54.75, "Sn": 8.14, "Zn": 34.39}, "method": "One cell of this glass, which learned potentials quenched from the melt and DFT then relaxed. One cell's values scatter about the glass's. Springs kept the hot anions from pairing. So fast a quench leaves more disorder than a real glass has, and the composition may really crystallise or unmix. VASP then calculated the cells in r²SCAN+rVV10 at one k-point, without spin. A cell counts as relaxed if no force is over 0.15 eV/Å. A learned potential proposes how the ions follow a strain or a field, and directions in which it slides are pinned. That can leave one cell's modulus a fifth too high. The moduli are Voigt's averages, an upper bound. Neighbours are counted within 1.32 times the cation's usual distance to its three nearest anions, and their means are over the cations. The mean bond length averages each kind of bond's median. The formation energy is from the elements' crystals and molecules, whose runs had their own cutoff and k-meshes, with no correction. The electrons' responses are plain r²SCAN's. ε∞ is from our DFT code, by perturbation theory on a 3×3×3 mesh, with the cells as VASP had relaxed them. The ions' part of κ is VASP's, with Born charges from a finite field at one k-point. The spectrum is VASP's, of independent electrons on a 3×3×3 mesh, with the empty bands raised by HSE06's shift. Tauc's line is fitted where α is 30,000 to 200,000 per cm, and no gap is given where it ends well below the cells' lowest transitions. The index is at 633 nm, from our DFT code's ε∞, with that spectrum's dispersion.", "check_against_measurements": {"summary": "Against measurements on dense films and bulk glasses of oxides and oxynitrides, this method's mean error, and its root-mean-square error in a change, were: density 1% low and 5% (45 cases); Young's modulus 18% low and 21% (29 cases); index 1% high and 3% (34 cases); dielectric constant κ 3% low and 37% (76 cases); Tauc gap 13% low and 23% (31 cases, and 1 with no value). Over amorphous materials of all sorts, they were 1% high and 2% for 50 bond lengths, and 1% high and 13% for 53 coordination numbers. No formation energy or thermal conductivity was compared. Those cases had ε∞ from VASP's finite field at one k-point, so the index and κ with our DFT code's ε∞ haven't been compared with measurements.", "properties": {"density": {"bar": "met", "least_change_taken_as_resolved": "12%"}, "Young's modulus": {"bar": "missed, with an error in a change of 21% (23% among films), against a bar of 11% and 64% for predicting no change", "least_change_taken_as_resolved": "26%"}, "refractive index": {"bar": "missed, with an error in a change of 4.1% among films, against a bar of 3.5% and 19% for predicting no change", "least_change_taken_as_resolved": "7%"}, "dielectric constant κ": {"bar": "missed, with an error in a change of 37% (45% among films), against a bar of 15% and 90% for predicting no change", "least_change_taken_as_resolved": "57%"}, "mean bond length": {"bar": "missed, with an error in a change of 2.7% among films, against a bar of 2% and 22% for predicting no change", "least_change_taken_as_resolved": "4%"}, "mean coordination number": {"bar": "missed, with an error in a change of 13% (15% among films), against a bar of 10% and 69% for predicting no change", "least_change_taken_as_resolved": "17%"}}}, "atoms_in_the_cell": {"Ga": 2, "O": 56, "Sn": 9, "Zn": 35}, "density_g_per_cm3": 5.897, "youngs_modulus_gpa": 96.531, "mean_coordination": 4.565, "mean_bond_length_angstrom": 2.004, "formation_energy_ev_per_atom": -1.607, "static_dielectric_constant": 13.632, "refractive_index": 2.16, "bulk_modulus_gpa": 100.604, "shear_modulus_gpa": 36.017, "electronic_dielectric_constant": 4.33, "hse06_gap_between_levels_at_gamma_ev": 2.084, "failures": [], "structure_from_the_learned_potential": {"cubic_cell_side_angstrom": 10.783, "positions_angstrom": {"Ga": [[4.159, 5.076, 4.221], [8.852, 7.69, 8.212]], "O": [[10.222, 9.007, 7.725], [7.273, 6.521, 9.445], [7.106, 3.201, 9.746], [2.115, 1.302, 5.016], [0.449, 4.609, 1.324], [1.013, 4.069, 6.696], [5.368, 9.253, 4.125], [5.057, 4.113, 2.812], [8.426, 3.054, 1.7], [2.848, 2.261, 7.698], [5.364, 10.328, 9.096], [2.84, 9.626, 3.0], [3.662, 7.086, 1.797], [5.178, 7.958, 6.824], [9.019, 5.845, 0.501], [1.926, 9.548, 5.735], [3.191, 6.708, 4.656], [2.14, 7.088, 7.825], [4.095, 10.78, 6.623], [2.142, 4.548, 3.852], [8.077, 7.957, 3.931], [4.192, 3.719, 5.451], [10.402, 2.438, 3.598], [2.731, 9.785, 0.485], [5.767, 2.453, 7.299], [9.49, 0.913, 0.159], [5.747, 6.433, 4.376], [10.012, 3.729, 9.318], [1.626, 4.764, 9.331], [9.906, 10.424, 5.3], [10.243, 6.54, 8.672], [4.308, 5.524, 7.913], [7.387, 2.147, 4.569], [10.773, 6.785, 5.546], [8.718, 4.056, 6.525], [0.573, 7.715, 2.82], [6.166, 9.043, 1.074], [8.28, 1.12, 8.182], [6.643, 6.114, 1.375], [4.112, 1.737, 10.183], [1.45, 7.212, 10.556], [3.881, 4.777, 10.714], [4.766, 1.069, 4.03], [2.29, 9.993, 8.568], [5.944, 1.503, 1.712], [7.878, 7.106, 6.74], [8.217, 10.716, 2.914], [8.016, 8.965, 9.341], [0.334, 1.266, 7.459], [7.234, 9.972, 6.247], [9.139, 8.573, 1.006], [0.174, 10.781, 2.466], [8.712, 5.031, 3.849], [4.381, 7.727, 9.549], [2.53, 2.174, 1.881], [1.367, 2.054, 10.121]], "Sn": [[2.022, 8.177, 1.555], [10.734, 5.421, 10.322], [7.489, 7.676, 0.349], [3.641, 10.343, 4.673], [3.084, 6.182, 9.486], [6.69, 8.202, 5.422], [9.428, 1.335, 2.102], [2.075, 0.444, 6.941], [0.914, 2.992, 8.397]], "Zn": [[4.26, 3.721, 7.414], [5.567, 2.165, 5.398], [9.543, 8.844, 2.897], [9.477, 4.735, 2.13], [9.161, 9.97, 10.506], [9.025, 3.261, 4.828], [4.803, 5.509, 1.39], [9.605, 0.072, 7.246], [5.819, 6.774, 8.281], [0.107, 8.718, 5.747], [6.297, 10.456, 2.45], [4.658, 9.318, 10.715], [2.829, 3.149, 0.053], [0.413, 0.687, 4.351], [7.318, 6.234, 3.242], [1.034, 8.426, 8.747], [4.697, 1.244, 8.357], [6.84, 2.932, 2.826], [7.527, 4.845, 10.523], [2.036, 0.323, 1.952], [0.658, 5.886, 7.169], [7.598, 2.987, 7.584], [1.223, 3.419, 2.609], [8.871, 2.253, 9.766], [8.99, 5.826, 5.695], [4.287, 2.24, 2.577], [2.199, 3.27, 5.39], [8.027, 0.271, 4.859], [4.47, 7.717, 3.391], [2.469, 0.517, 10.02], [4.149, 9.208, 7.989], [1.272, 6.33, 4.093], [7.034, 10.37, 8.162], [3.544, 6.879, 6.496], [5.896, 2.117, 10.713]]}}, "structure_relaxed_by_dft": {"cubic_cell_side_angstrom": 10.734, "positions_angstrom": {"Ga": [[4.151, 5.067, 4.194], [8.784, 7.635, 8.193]], "O": [[10.158, 8.971, 7.712], [7.271, 6.494, 9.392], [7.059, 3.209, 9.695], [2.127, 1.285, 4.977], [0.497, 4.597, 1.312], [0.983, 4.046, 6.627], [5.364, 9.216, 4.105], [5.057, 4.09, 2.787], [8.421, 3.048, 1.66], [2.817, 2.257, 7.656], [5.323, 10.286, 9.09], [2.852, 9.556, 2.981], [3.623, 7.026, 1.775], [5.151, 7.928, 6.792], [9.0, 5.846, 0.527], [1.919, 9.49, 5.7], [3.178, 6.707, 4.611], [2.138, 7.072, 7.784], [4.081, 10.726, 6.606], [2.151, 4.53, 3.826], [8.048, 7.915, 3.914], [4.19, 3.705, 5.427], [10.37, 2.41, 3.592], [2.659, 9.724, 0.473], [5.743, 2.424, 7.275], [9.494, 0.905, 0.161], [5.732, 6.401, 4.351], [9.94, 3.736, 9.269], [1.615, 4.743, 9.253], [9.855, 10.358, 5.272], [10.207, 6.52, 8.631], [4.299, 5.5, 7.867], [7.372, 2.151, 4.538], [10.716, 6.748, 5.518], [8.685, 4.049, 6.514], [0.54, 7.663, 2.819], [6.1, 8.983, 1.118], [8.239, 1.121, 8.179], [6.618, 6.079, 1.35], [4.055, 1.715, 10.145], [1.429, 7.173, 10.504], [3.857, 4.737, 10.647], [4.766, 1.056, 4.002], [2.263, 9.945, 8.53], [5.939, 1.511, 1.689], [7.823, 7.061, 6.705], [8.178, 10.66, 2.904], [7.954, 8.939, 9.31], [0.315, 1.265, 7.382], [7.209, 9.923, 6.238], [9.105, 8.561, 0.996], [0.172, 10.692, 2.458], [8.678, 4.987, 3.828], [4.376, 7.688, 9.52], [2.514, 2.149, 1.869], [1.313, 2.054, 10.071]], "Sn": [[1.983, 8.122, 1.559], [10.696, 5.412, 10.276], [7.449, 7.669, 0.348], [3.638, 10.289, 4.656], [3.078, 6.152, 9.432], [6.658, 8.163, 5.396], [9.391, 1.316, 2.096], [2.061, 0.432, 6.905], [0.878, 2.983, 8.338]], "Zn": [[4.246, 3.696, 7.391], [5.561, 2.172, 5.366], [9.497, 8.837, 2.895], [9.478, 4.728, 2.13], [9.173, 9.925, 10.405], [9.02, 3.234, 4.835], [4.783, 5.472, 1.363], [9.534, 0.068, 7.221], [5.817, 6.731, 8.226], [0.096, 8.667, 5.731], [6.254, 10.427, 2.463], [4.608, 9.281, 10.691], [2.784, 3.138, 0.05], [0.425, 0.655, 4.335], [7.299, 6.198, 3.209], [1.012, 8.385, 8.729], [4.647, 1.233, 8.318], [6.831, 2.958, 2.794], [7.508, 4.829, 10.51], [2.033, 0.307, 1.946], [0.661, 5.858, 7.134], [7.563, 2.996, 7.587], [1.22, 3.386, 2.61], [8.821, 2.257, 9.774], [8.943, 5.803, 5.66], [4.275, 2.23, 2.557], [2.204, 3.245, 5.358], [7.979, 0.277, 4.845], [4.476, 7.698, 3.326], [2.414, 0.517, 9.983], [4.125, 9.155, 7.976], [1.265, 6.293, 4.076], [6.978, 10.343, 8.142], [3.522, 6.859, 6.449], [5.842, 2.114, 10.638]]}}, "run_times": ["r²SCAN response to a field in our DFT code, 4 runs (97 to 102 atoms): 27 to 32 s each on one H100."]}